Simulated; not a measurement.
{"formula": "Sc2Co21B6", "space_group": "Fm-3m", "property": "dilute substitutional solute", "of": {"solute": "Si"}, "method": {"name": "r²SCAN supercell, relaxed in a fixed cell and corrected for its strain", "program": "dft", "known_error": "In pure non-magnetic metals, plain r²SCAN missed 22 measured heats of solution by 0.13 eV on average and up to 0.5, 32 changes of volume by 0.6 Å³ and up to 3.8, with transition metals' the worst, and 18 bindings with a vacancy by 0.07 eV and up to 0.2, and all three heats at saturation were 0.3 to 0.7 eV too high; no compound was checked; no magnet was checked in this functional."}, "notes": ["One atom of Si took the place of one of Sc or Co or B in a ferromagnetic supercell of 116 atoms that repeats every 10.5 Å, and the atoms were relaxed in the fixed cell. Each of five unlike sites was calculated.", "An element's sites are numbered in the order in which the structure lists them.", "The remaining notes are on the crystal's structure and ground state.", "r²SCAN puts the magnetic metals Cr, Fe and Co too low in energy beside many of their compounds, so one that has been made can seem unstable, most of all where that element is among its competing phases.", "r²SCAN can give a metal moments that are too large, or that the real one lacks, and can choose the wrong order."], "structure": {"cell": {"a": 10.526}, "sites": [["Sc", "8c", 0.25, 0.25, 0.25], ["Co", "4a", 0, 0, 0], ["Co", "32f", 0.3868, 0.3868, 0.3868], ["Co", "48h", 0, 0.1719, 0.1719], ["B", "24e", 0.2684, 0, 0]], "relaxed_in": "r²SCAN", "starting_structure": "a calculated one from the Materials Project"}, "values": {"replaces": "Sc", "heat_of_solution_from_its_element_eV": -1.11, "chemical_potential_of_the_replaced_atom_for_that_heat_from_its_element_eV": -1.66, "heat_of_solution_at_saturation_eV": -0.12, "change_of_volume_Å3_per_solute_atom": -8.5}, "ground_state": {"method": "r²SCAN", "program": "dft", "energy_above_hull_meV_per_atom": 43, "magnetic_order": "ferromagnetic"}, "notes_on_the_results": {"notes": ["Its heat of solution on Sc is −1.11 eV, counted from Si (space group Fd-3m), so dissolving it gives off heat. By these energies the host lies above a mixture of other phases, and so can't grow in equilibrium. The conditions that those would set stand in for its growth, and of them the one that favours the solute most is taken, with a chemical potential, counted from the element at 0 K, of −1.66 eV for Sc, in equilibrium with elemental Co, solid Sc₂CoB₆ from OQMD and solid CoB from the Materials Project. The heat would be −0.69 eV on Co3, −0.66 eV on Co1, −0.32 eV on Co2 and −0.14 eV on B, in the growth that favours each. At saturation the heat on Sc is −0.12 eV, with chemical potentials, counted from the elements at 0 K, of −0.99 eV for Si and −1.66 eV for Sc, in equilibrium with elemental Co, solid Sc₂CoB₆ from OQMD, solid CoB from the Materials Project and solid Co₁₉Si₈B₄ from the Materials Project. That heat depends on how stable solid Sc₂CoB₆ really is, for which only a predicted structure was used. With little or no cost even then, it may dissolve far beyond the dilute limit, or form a compound that isn't listed. The host lies 43 meV per atom above its competing phases of other formulas, and is taken as level with them for the chemical potentials, which is a convention: setting them by the host and some of those phases could move a heat by many times that much.", "With the Si on Sc, relaxing moves the nearest atoms: 16 Co by 0.01 to 0.19 Å inwards. The Si stays on the site, and as nearest neighbours has 16 Co at 2.30 to 2.86 Å. By the cell's stress and the host's bulk modulus, each atom of Si would shrink the crystal by 8.5 Å³, or 84% of a mean atom's volume. For the fixed cell's strain, 0.03 eV has been taken off its energy there. For a large misfit, larger cells changed the heats by up to 0.2 eV in our three tests, and may change them by more. The Si has next to no moment. It changes the crystal's net moment by −1.14 μB.", "On Co3 the Si would change the volume by −0.9 Å³, and has 2 B at 2.20 Å and 10 Co at 2.29 to 2.61 Å. On Co1 it would change the volume by −1.2 Å³, and has 12 Co at 2.54 Å and 6 B at 2.87 Å. On Co2 it would change the volume by +0.0 Å³, and has 3 B at 2.19 Å, 9 Co at 2.34 to 2.58 Å and 1 Sc at 2.60 Å. On B it would change the volume by +8.3 Å³, and has 8 Co at 2.21 Å.", "No site between the atoms was calculated. Each cell was relaxed again after the Si had been pushed 0.3 Å off its place, so that no symmetry could hold it. That gained no more than 0.02 eV. A lower form may still have been missed. Zero-point motion and the entropy of vibrations are left out."]}, "run_times": {"this_property": ["Choice of a supercell, 2 runs: 2 s each on 16 vCPUs.", "r²SCAN single point, 8 runs (spin-polarised): from 20 s (29 atoms, 8×8×8 k-mesh) to 18 min (116 atoms, 128 k-points) on 16 vCPUs, summing to 58 min.", "r²SCAN relaxation in a fixed cell, 15 runs (116 atoms, 3×3×3 k-mesh, spin-polarised): from 67 s (4 steps) to 23 min (6 steps) on 16 vCPUs, summing to 2.1 h.", "Together these used 48 vCPU-hours.", "Its runs, timed or not, include those on the perfect crystal, but not any shared ones behind its elements' energies and its competing phases."]}}